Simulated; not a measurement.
{"formula": "Na2CdSi2S6", "space_group": "Cc", "property": "relaxed structure and formation energy", "method": {"name": "r²SCAN", "program": "dft", "known_error": "On compounds other than oxides and halides in our tests, it missed measured formation enthalpies by 0.06 eV per atom and volumes by 1.6% on average. Its competing phases and elements may have used any of our builds. Put on one zero, their energies agreed within 0.13 meV per atom in nine of ten, but about one magnetic run in fifty ended in another state."}, "notes": ["A learned potential took the relaxation's first steps, and DFT finished it. No distortion of lower symmetry was looked for, except any that an order of spins or orbitals brings, so the crystal may be unstable against one.", "The hull is built from a list of measured and predicted phases of these elements, in the same method. Most of those were relaxed by a learned potential and then loosely by DFT, which in a few left the potential's cell as it was.", "A label such as Na1 counts that element's sites, in the structure's order.", "The formation energy is relative to bcc Na, hcp Cd, diamond Si and orthorhombic S₈.", "Our list of phases has no other structure of this formula, so none was compared.", "The gap in r²SCAN is typically 20 to 30% too narrow, by our tests."], "values": {"formation_energy_eV_per_atom": -1.017, "energy_above_hull_meV_per_atom": 2, "cohesive_energy_eV_per_atom": 3.77, "band_gap_eV": 3.54, "gap_is_direct": true, "least_direct_gap_eV": 3.54, "density_g_per_cm3": 2.62, "volume_Å3_per_atom": 23.42, "magnetic_order": "none", "dimensions_of_bonding": 3, "is_polar": true, "nearest_neighbours_Å": {"Si–S": 2.07, "Cd–S": 2.53, "Na–S": 2.81}, "neighbours": {"Na1": "6 S at 2.82 to 3.30 Å", "Na2": "5 S at 2.81 to 2.99 Å", "Cd": "4 S (1 at 2.53, 1 at 2.54 and 2 at 2.55 Å) [CdS₄ tetrahedron, angles 100 to 119°]", "Si1 and Si2": "4 S at 2.07 to 2.20 Å [SiS₄ tetrahedron, angles 99 to 115°]", "S1 and S6": "2 Si at 2.17 to 2.20 Å (109 to 112° apart) and 2 Na at 2.87 to 3.30 Å", "S2, S3 and S5": "1 Si at 2.09 to 2.10 Å, 1 Cd at 2.53 to 2.55 Å and 2 Na at 2.81 to 3.13 Å", "S4": "1 Si at 2.07 Å, 1 Cd at 2.54 Å (Si–S–Cd 103°) and 1 Na at 2.90 Å"}, "shortest_distances_of_other_pairs_Å": {"Cd–Si": 3.45, "Si–Si": 3.56, "Na–Si": 3.68, "Na–Cd": 3.92}, "lowest_mixture_of_other_formulas": [{"formula": "Na2Si2S5", "space_group": "Cmcm", "share_of_atoms": 0.614, "formation_energy_eV_per_atom": -1.066, "structure_is_from": "the Materials Project"}, {"formula": "Cd4SiS6", "space_group": "Cc", "share_of_atoms": 0.25, "formation_energy_eV_per_atom": -0.811, "structure_is_from": "the Materials Project"}, {"formula": "Na2SiS3", "space_group": "P2_1/c", "share_of_atoms": 0.136, "formation_energy_eV_per_atom": -1.194, "structure_is_by_analogy": true}], "energy_above_that_mixture_meV_per_atom": 2}, "structure": {"cell": {"a": 7.296, "b": 12.492, "c": 11.449, "beta": 99.04}, "sites": [["Na", "4a", 0, 0.0117, 0], ["Na", "4a", 0.1061, 0.2989, 0.6366], ["Cd", "4a", 0.1664, 0.2502, 0.2873], ["Si", "4a", 0.0376, 0.365, 0.0126], ["Si", "4a", 0.3547, 0.024, 0.7635], ["S", "4a", 0.0991, 0.4348, 0.8494], ["S", "4a", 0.1013, 0.0511, 0.2727], ["S", "4a", 0.2952, 0.3427, 0.1193], ["S", "4a", 0.3492, 0.1822, 0.8172], ["S", "4a", 0.3743, 0.2743, 0.4868], ["S", "4a", 0.392, 0.0013, 0.5795]], "relaxed_in": "r²SCAN", "before_relaxation": {"source": "a guess, made by putting other elements into another crystal's structure, and relaxing or resizing it with learned potentials", "space_group": "Cc", "cell": {"a": 7.294, "b": 12.508, "c": 11.429, "beta": 99.16}, "sites": [["Na", "4a", 0, 0.0112, 0], ["Na", "4a", 0.1094, 0.2982, 0.6367], ["Cd", "4a", 0.1671, 0.2495, 0.2864], ["Si", "4a", 0.0395, 0.3647, 0.0111], ["Si", "4a", 0.3552, 0.0235, 0.7619], ["S", "4a", 0.1003, 0.434, 0.8479], ["S", "4a", 0.1006, 0.0511, 0.27], ["S", "4a", 0.2967, 0.342, 0.1189], ["S", "4a", 0.3511, 0.1812, 0.8173], ["S", "4a", 0.3761, 0.2742, 0.4857], ["S", "4a", 0.3943, 0.0016, 0.578]]}}, "notes_on_the_results": {"notes": ["Through its 6 S, Na1 shares edges with 2 Si, and corners with 6 Na (Na–S–Na 91 to 142°), 4 Cd and 4 Si. Through its 5 S, Na2 shares an edge with 1 Si, and corners with 4 Na (Na–S–Na 91 to 119°), 3 Cd and 5 Si. Through its 4 S, Cd shares corners with 7 Na and 4 Si. Through its 4 S, Si1 shares an edge with 1 Na, and corners with 6 Na, 2 Cd and 2 Si (Si–S–Si 109 to 112°). Through its 4 S, Si2 shares edges with 2 Na, and corners with 3 Na, 2 Cd and 2 Si (Si–S–Si 109 to 112°).", "The relaxed crystal is itself among the listed phases, one built by analogy with a form of Na₂CdGe₂S₆.", "No moments survive from a start with parallel spins.", "The band gap is direct, at Γ."]}, "run_times": {"relaxation_and_ground_state": ["The learned potential PET-MAD, first guess at the structure, which DFT may not use (22 atoms): 13 s on 4 vCPUs (AMD EPYC).", "r²SCAN single point, 2 runs (22 atoms): 10 s (75 k-points) and 23 s (24 k-points, spin-polarised) on 16 vCPUs (Intel Xeon).", "r²SCAN relaxation (22 atoms, 24 k-points, 5 steps): 17 s on 16 vCPUs (Intel Xeon).", "r²SCAN single point with band energies (22 atoms, 24 k-points, bands at 76 k-points): 28 s on 16 vCPUs (Intel Xeon).", "r²SCAN single point with band energies (22 atoms, 24 k-points, bands at 5 k-points): 25 s on 4 vCPUs (Intel Xeon).", "Together these used 23 vCPU-minutes."]}}